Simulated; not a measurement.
{"formula": "Sc2IrAuGa4", "space_group": "Amm2", "property": "optical response and colour of a metal", "method": {"name": "r²SCAN", "program": "dft", "known_error": "In our tests on 21 metals, its reflectance near 633 nm missed the measured one by 4 percentage points in the median, but by 19 to 28 in copper, TiN and AuAl₂, and in an earlier test by 38 in VN."}, "notes": ["The spectrum is that of independent particles, without local fields or spin–orbit coupling. The free electrons' damping isn't calculated, but taken as 0.1 eV. The transitions between bands are smeared by 0.1 eV, and their lifetimes, which would smooth peaks and dips, are left out.", "A reflectance is a flat surface's at normal incidence, and the colour is that of its mirror reflection in daylight. They and ε are means over polarisations. The film is free-standing and has that mean ε, and the sunlight is AM1.5G. The sphere is far smaller than the wavelength, and a value for a range is a mean over photon energy.", "The lowest plasmon is taken as the first energy at which ε₁ rises through zero with an ε₂ under 2, or under 5 if that zero is sharp. The strongest peak of energy loss can lie far higher. Over 8 eV ε₁ often grazes zero, so the plasmon can be many eV wide, and another zero could have counted. Its energy hasn't been tested against measurement."], "values": {"unscreened_plasma_energy_of_free_electrons_eV": 3.89, "least_unscreened_plasma_energy_over_polarisations_eV": 3.04, "polarisation_of_plasmon_and_onset": "along b", "lowest_plasmon_eV": 14.76, "interband_onset_eV": null, "reflectance_percent": {"450 nm": 50, "550 nm": 50, "633 nm": 55, "650 nm": 55}, "permittivity_at_633_nm": {"ε1": 1.7, "ε2": 23}, "interband_ε2": {"0.5 eV": 45, "0.75 eV": 26, "1 eV": 24, "1.25 eV": 26, "1.5 eV": 27, "2 eV": 22, "3 eV": 14, "5 eV": 8.7}, "colour_CIELAB": {"L*": 77, "a*": 3, "b*": 2, "C*": 4}, "sunlight_absorbed_by_an_opaque_piece_percent": 45, "daylight_through_a_10_nm_film_percent": 23, "width_of_hyperbolic_range_eV": 0.0, "absorption_of_a_small_sphere_in_water_um2_per_um3": {"400 to 700 nm": 14, "700 to 1350 nm": 5.1}, "mean_interband_ε2_from_800_to_2500_nm": 28}, "structure": {"cell": {"a": 6.588, "b": 4.231, "c": 9.805}, "sites": [["Sc", "2a", 0, 0, 0], ["Sc", "2b", 0.5, 0, 0.1678], ["Ir", "2a", 0, 0, 0.2858], ["Au", "2b", 0.5, 0, 0.8789], ["Ga", "4c", 0.1958, 0, 0.7093], ["Ga", "4c", 0.2936, 0, 0.4536]], "relaxed_in": "r²SCAN", "starting_structure": "a calculated one from the Open Quantum Materials Database"}, "ground_state": {"method": "r²SCAN", "program": "dft", "energy_above_hull_meV_per_atom": 20, "magnetic_order": "none"}, "notes_on_the_results": {"notes": ["The free electrons' plasma energy is 3.89 eV (3.0 along a, 4.8 along b and 3.6 along c). The plasmon is given for light polarised along b, where the crystal conducts best. That polarisation's ε₁ first rises through zero at 1.59 eV, but with an ε₂ of 17 that is too damped to count as a plasmon. The lowest zero that is sharp, or has little loss, is the plasmon at 14.76 eV.", "For light polarised along b, the ε₂ of the transitions between bands is already over 1 at 0.3 eV, the lowest energy that is looked at, so no onset is given. A clear window, in which it stays under 1 just above the plasmon, is looked for only where the plasmon lies under 5 eV.", "At 633 nm, by axis, ε is 3.3 + 30i along a, −0.74 + 19i along b and 2.5 + 21i along c. Depending on the polarisation, it reflects 58% along a, 53% along b and 53% along c, a contrast of 5 points.", "The absorption of a small sphere of it in water has no strong, clear peak between 0.5 and 5 eV, but rises to 60 μm² per μm³ by 5 eV. The sphere's plasmon needs ε₁ near −3.5 and a small ε₂.", "From 2.38 eV to 4.18 eV, ε₁ is negative for one polarisation and positive for another, and that is the widest of several such stretches. But to count as hyperbolic it has to be larger in size than ε₂ in both, and no such range is 0.05 eV wide. Within that stretch it comes nearest at 3.44 eV, where ε is −4.0 + 14i along a, 4.4 + 15i along b and −1.4 + 13i along c."]}, "run_times": {"this_property": ["r²SCAN single point with independent-particle optics (8 atoms, 480 k-points, 240-point k-mesh for the optics, 112 bands, k·p interpolation between the k-points): 1.7 min on 4 vCPUs (AMD EPYC)."]}}